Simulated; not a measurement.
{"formula": "Mg2TeS", "space_group": "P3m1", "property": "point defect", "of": {"defect": "Dy on Mg's site", "site": ["Mg", "1a", 0, 0, 0]}, "method": {"name": "HSE06 supercell at one k-point, with the atoms held where r²SCAN+rVV10 left them after a search in PBEsol, and corrected for its size, with the 4f electrons of Dy held in the core, as many as Dy³⁺ has", "program": "VASP 6.6.1, with our DFT code for the band gap and the permittivities, and pydefect 0.10.1 for the correction", "known_error": "This sort of defect wasn't checked systematically, but donors' levels deeper than 0.1 eV were 0.3 eV from measured ones on average, and anion vacancies' 0.5 eV; any level at which the 4f shell of Dy gains or loses an electron is missing, and so is any charge that needs one."}, "notes": ["Charges from +1 to −1 were calculated, in a supercell of 48 atoms whose images lie 11.0 Å apart. There, at one mean-value k-point, away from Γ, VASP relaxed 13 defect structures with PBEsol, and then, with r²SCAN+rVV10, the best at each charge that the defect held. A relaxation stops, often at its first step in the second functional, once it is predicted to gain under 4 meV more in the first or 8 meV in the second, and that gain is counted. One that runs out of steps may have up to 50 meV left. The size correction (after Kumagai and Oba) uses a static permittivity of 7.0 to 7.7 by axis. Of two sites it is on the one that is lowest at a charge of +1, by 0.68 eV in PBEsol. Its other charges were started only there, and on another site its levels may differ.", "The 4f electrons of Dy are held in the core, so any band edge, level or trapping that they would bring is left out.", "Only the nearest neighbours are listed, so longer bonds may be left out.", "A shallow level's depth isn't the hybrid's own, since the model takes its mass and permittivity from the study in r²SCAN.", "The remaining notes are on the crystal's structure and ground state.", "The gap in r²SCAN+rVV10 is typically 20 to 30% too narrow, by our tests.", "With spin–orbit coupling a gap in r²SCAN+rVV10 is usually too narrow, so it needn't be nearer the real one than the gap without."], "caution": "The crystal's structure or ground state is in some doubt; see the notes after the results.", "structure": {"cell": {"a": 4.275, "c": 6.96}, "sites": [["Mg", "1a", 0, 0, 0], ["Mg", "1b", "1/3", "2/3", 0.4371], ["Te", "1a", 0, 0, 0.5984], ["S", "1b", "1/3", "2/3", 0.0867]], "relaxed_in": "r²SCAN+rVV10", "starting_structure": "a calculated one from the Open Quantum Materials Database"}, "values": {"host_band_gap_eV": 2.4, "stable_charges": [1, 0], "further_charges_may_be_stable": true, "transition_levels": [{"charges": "+1/0", "above_valence_band_eV": 2.33, "below_conduction_band_eV": 0.07, "kind": "shallow donor"}]}, "ground_state": {"method": "r²SCAN+rVV10", "program": "our DFT code", "energy_above_hull_meV_per_atom": 91, "magnetic_order": "none"}, "notes_on_the_results": {"notes": ["VASP then ran HSE06 on two of the defect's structures and on the perfect cell, with the atoms held. Those are the states that were stable in r²SCAN or might become so, and the hybrid hasn't tested any other charge. The valence-band top is the perfect cell's highest level, moved by r²SCAN's step from its k-point to the true top, and the gap of 2.4 eV is HSE06's by our DFT code. These values leave out spin–orbit coupling, which narrows the ground state's gap by 0.27 eV.", "As the Fermi level rises through the gap, the defect's charge goes from +1 to 0. (+1/0) is shallow: no deeper state of its electron was found, and a hydrogen-like model with a calculated band mass of 0.27 free-electron masses binds it by roughly 0.07 eV. No negative state was found to be stable in the gap (but no starting structure put a second electron into the first one's distortion).", "Counting from the valence-band top, the study from r²SCAN+rVV10's energies, in the same gap, has (+1/0) at 2.25 eV. That study's energy at a charge of 0 isn't plain r²SCAN's, whose self-interaction tends to spread a carrier. The trapped electron's energy is taken from its orbital, as calculated in the same structure without that carrier.", "At a charge of +1, it has 3 S at 2.69 Å and 2 Te at 3.04 to 3.33 Å, where Mg had 3 S at 2.54 Å and 1 Te at 2.80 Å, and lies 0.5 Å off the site.", "The remaining notes are on the crystal's structure and ground state.", "Another structure of this formula, one from Alexandria in space group I-42d, lies 35 meV per atom below the crystal."]}, "run_times": {"this_property": ["Our DFT code, r²SCAN single point, 2 runs (4 atoms): 9 s (108 k-points) and 10 s (450 k-points) on 4 vCPUs (AMD EPYC).", "Our DFT code, r²SCAN single point with band energies, 2 runs (4 atoms, 108 k-points): 6 s (bands at 3 k-points) and 11 s (bands at 69 k-points) on 4 vCPUs (AMD EPYC).", "Our DFT code, HSE06 single point (4 atoms, 108 k-points): 23 s on 16 vCPUs (Intel Xeon).", "Our DFT code, r²SCAN single point with band energies (4 atoms, 240 k-points, bands at 4 k-points): 4 s on 4 vCPUs (Intel Xeon).", "Our DFT code, r²SCAN DFPT Γ-point phonons, permittivity and Born charges with their ground state (4 atoms, 196 k-points, further k-points of its own for the field's response): 49 s on 4 vCPUs (Intel Xeon).", "pydefect, finite-size charge corrections, 17 runs: 1 to 5 s each on 4 vCPUs (AMD EPYC), summing to 41 s.", "Its runs, timed or not, include those on the perfect crystal, and the semilocal search for the defect's structures."]}}